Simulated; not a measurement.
{"formula": "NiCrTe4", "space_group": "C2/m", "property": "magnetic moments under pressure", "method": {"name": "r²SCAN+rVV10, from cells of slightly less and more volume with the shape and atoms relaxed, at 0 K", "program": "dft", "known_error": "In our tests of r²SCAN on three strongly magnetic metals, the net moment's fall with pressure was within 12% of the measured one in two of them, but three times too small in YFe₂, and in 29 crystals whose d ln m/d ln V was 1 or more, another meta-GGA found no magnetic order in half, and typically differed by a factor of two in the rest."}, "notes": ["The values leave out spin–orbit coupling.", "The remaining notes are on the crystal's structure and ground state.", "r²SCAN+rVV10 can give a metal moments that are too large, or that the real one lacks, and can choose the wrong order."], "caution": "Some of these results are doubtful; see the notes after them.", "structure": {"cell": {"a": 13.223, "b": 3.857, "c": 6.712, "beta": 119.64}, "sites": [["Ni", "2a", 0, 0, 0], ["Cr", "2d", 0, 0.5, 0.5], ["Te", "4i", 0.1248, 0, 0.7967], ["Te", "4i", 0.381, 0, 0.7281]], "relaxed_in": "r²SCAN+rVV10", "starting_structure": "a calculated one, made by putting other elements into a structure from the Materials Project or the Crystallography Open Database and relaxing it with the learned potential PET-OMat"}, "values": {"log_moment_slope_with_log_volume": null, "hydrostatic_bulk_modulus_GPa": null}, "ground_state": {"method": "r²SCAN+rVV10", "program": "dft", "energy_above_hull_meV_per_atom": 37, "magnetic_order": "antiferromagnetic"}, "notes_on_the_results": {"notes": ["Under pressure the cell's shape doesn't follow smoothly, so the numbers that follow may be far off, and don't count as results. With 2% less and more volume (steps of 0.02 in ln V), and the shape and atoms relaxed, in the same magnetic order, the pressure changes by +0.74 and −0.59 GPa, which is a bulk modulus of 33.4 GPa. Each 1% of volume changes a by 0.65%, b by 0.11% and c by 0.02%, and the angles too. The integral of the spin density's size, which is 0.66 μB per atom, changes by −0.87% when squeezed and by +0.94% when stretched, so d ln m/d ln V is 0.45."]}, "run_times": {"this_property": ["r²SCAN+rVV10 relaxation in a fixed cell, 9 runs (12 atoms, 400 k-points, spin-polarised): from 48 s to 2.8 min (both of those: 4 steps) on 16 vCPUs, summing to 14 min."]}}